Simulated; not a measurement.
{"material": "Fm-3m LaH₂(111) on Fd-3m HfMo₂(111)", "family": "joints between two conductors", "design": {"substrate": "HfMo2", "film": "LaH2", "fit": 1}, "method": "One abrupt interface between two stoichiometric slabs in vacuum, at 0 K, with the film strained to the substrate. Indices are on the axes of each space group's standard setting. Each crystal was relaxed beforehand in r²SCAN+rVV10 in VASP. The learned potential PET-MAD ranked its faces and endings, and with D3 chose the arrangement, and but for magnetic metals and some other magnets set the film's thinning and inner displacements and each slab's far face, which DFT holds as they are. r²SCAN+rVV10 in our DFT code (PAW, 480 eV, dipole correction) relaxed up to 6 Å on each side of the interface, and the same atoms of each slab alone, for up to three pairs of endings. The values are those of the pair with the highest work of separation less the cost of its two cuts, which is the potential's less what the bare slabs gain in DFT.", "check_against_measurements": {"summary": "The works were compared with published values for 30 pairs. The 6 pairs of solid elements, whose values rest on estimated surface energies, were 0.27 J/m² off (root mean square), but the 24 of a metal on a carbide, nitride or boride, mostly measured as liquid drops and then raised by 28% (the median by which the solid metals' calculated surface energies exceed their liquids' measured surface tensions), were 1.3 J/m² too high on average, and their differences hardly beat predicting none (1.15 against 1.26 J/m²). The work functions of 41 faces, nearly all of elements, were 0.31 eV off, and 0.11 eV too low on average. Works between other compounds, and the distance, are unchecked. About a fifth of the library was added after this comparison: most of its magnets, ordered alloys and semimetals, every crystal of over 24 atoms, and those with Pr, Nd or a noble gas.", "properties": {"work of separation": {"bar": "missed, with an error in a change of 1.18 J/m², against a bar of 0.45 and 1.44 for predicting no change", "least_change_taken_as_resolved": "1.45 J/m²"}, "contact potential": {"bar": "missed, with an error in a change of 0.41 eV, against a bar of 0.30 and 0.82 for predicting no change", "least_change_taken_as_resolved": "0.45 eV"}}}, "warnings": ["Nothing tests how far the two crystals would react in time, or whether this interface could be grown. Other faces, endings or oxygen contents can give very different values."], "caution": "Some of these results are doubtful; see the notes after them.", "substrate": {"formula": "HfMo2", "space_group": "Fd-3m", "lattice_lengths_A": [7.535, 7.535, 7.535], "face": "(111)", "cells_in_the_ending": 1, "outer_planes_before_relaxing": "Mo₃, Hf at 1.6 Å, Mo at 2.2 Å, Hf at 2.7 Å", "on_the_relaxed_bare_face": "each element's outermost atom lies at a depth of 0.0 Å for Mo and 1.6 Å for Hf", "bare_work_function_eV": 4.76}, "film": {"formula": "LaH2", "space_group": "Fm-3m", "lattice_lengths_A": [5.651, 5.651, 5.651], "face": "(111)", "cells_in_the_ending": 1, "outer_planes_before_relaxing": "H, La at 0.8 Å, H at 1.6 Å", "on_the_relaxed_bare_face": "each element's outermost atom lies at a depth of 0.0 Å for H and 0.9 Å for La", "note": "The lattice lengths are the unstrained crystal's, and the bare levels the strained film's.", "bare_work_function_eV": 2.56}, "fit": "7 cells of LaH₂(111) on 4 of HfMo₂(111), with [12-3] along [10-1], in 98.3 Å² and 156 atoms; the film is strained by +0.8% and +0.8% in the plane and −0.1% along its normal", "values": {"work_of_separation_J_per_m2": 2.41, "shortest_distance_across_A": 1.89, "contact_potential_eV": -2.2}, "standard_errors": {}, "definitions": {"work_of_separation_J_per_m2": "The energy to part the interface into two relaxed slabs, with the film still strained.", "shortest_distance_across_A": "The shortest distance between an atom of the substrate and one of the film.", "contact_potential_eV": "The film's work function less the substrate's, on the bare faces that join."}, "search": ["the learned potential PET-MAD, with D3's dispersion, relaxed 48 placings of 3 pairs of endings, and has a work of separation of 2.55 J/m² for this one", "HfMo₂ ends, before relaxing and in one cell of its face, in Mo₃, Hf at 1.6 Å, Mo at 2.2 Å, Hf at 2.7 Å", "LaH₂ ends, before relaxing and in one cell of its face, in H, La at 0.8 Å, H at 1.6 Å"], "other_endings": ["in the same DFT with HfMo₂ ending in Hf, Mo at 0.5 Å, Hf at 1.1 Å, Mo₃ at 2.7 Å, which ranks 0.20 J/m² behind: contact potential −1.16 eV and work of separation 2.26 J/m², with a bare work function of 3.71 eV for HfMo₂ and H–Mo nearest across (its joined cell's furthest atom, of H, moved 2.01 Å; less sure, for a rearranged joined cell)", "in the same DFT with HfMo₂ ending in Hf, Mo₃ at 1.6 Å, which ranks 0.81 J/m² behind: contact potential −0.50 eV and work of separation 1.74 J/m², with a bare work function of 3.06 eV for HfMo₂ and H–Hf nearest across (its joined cell's furthest atom, of H, moved 1.86 Å; less sure, for a rearranged joined cell)"], "bonding": "shortest distance across 1.89 Å (H–Mo, the film's atom first); contacts within 1.17 times their covalent radii and 0.7 Å of both atoms' shortest: H–Mo 7.1 per nm² at 1.89–2.08 Å, La–Mo 5.1 per nm² at 2.89–3.30 Å", "structure": {"cell_A": [[10.656, 0.0, 0.0], [-5.328, 9.229, 0.0], [0.0, 0.0, 38.4]], "symbols": "Hf Mo Hf Mo Mo Mo Hf Mo Hf Mo Mo Mo Hf Mo Hf Mo Mo Mo Hf Mo Hf Mo Mo Mo Hf Mo Hf Mo Mo Mo Hf Mo Hf Mo Mo Mo Hf Mo Hf Mo Mo Mo Hf Mo Hf Mo Mo Mo Hf Mo Hf Mo Mo Mo Hf Mo Hf Mo Mo Mo Hf Mo Hf Mo Mo Mo Hf Mo Hf Mo Mo Mo H La H H La H H La H H La H H La H H La H H La H H La H H La H H La H H La H H La H H La H H La H H La H H La H H La H H La H H La H H La H H La H H La H H La H H La H H La H H La H H La H H La H", "substrate_atoms": 72, "positions_from_the_learned_potential_A": [[2.67, 1.55, 7.03], [0.01, 0.0, 7.44], [0.01, 3.08, 7.96], [4.0, 0.77, 9.56], [1.34, 0.77, 9.56], [2.67, 3.07, 9.56], [0.0, 3.08, 11.19], [2.66, 1.54, 11.71], [-0.0, 0.0, 12.25], [1.32, 2.31, 13.9], [9.32, 2.3, 13.87], [2.66, 0.01, 13.87], [5.32, 9.22, 15.45], [0.03, 3.06, 16.02], [2.6, 1.52, 16.6], [-1.25, 3.88, 18.05], [1.34, 3.87, 18.23], [-0.08, 1.4, 18.27], [0.0, 6.16, 7.03], [-2.66, 4.62, 7.44], [-2.66, 7.7, 7.96], [1.34, 5.38, 9.56], [-1.33, 5.38, 9.56], [0.0, 7.69, 9.56], [-2.66, 7.69, 11.19], [0.0, 6.15, 11.71], [7.99, 4.61, 12.25], [-1.31, 6.92, 13.88], [6.65, 6.91, 13.88], [0.02, 4.63, 13.87], [-2.64, 4.61, 15.45], [-2.67, 7.68, 15.96], [0.03, 6.19, 16.62], [-4.01, 8.42, 18.12], [-1.33, 8.48, 18.15], [-2.65, 6.07, 18.16], [8.0, 1.55, 7.03], [5.34, 0.0, 7.44], [5.34, 3.08, 7.96], [9.33, 0.77, 9.56], [6.67, 0.77, 9.56], [8.0, 3.07, 9.56], [5.33, 3.08, 11.19], [7.99, 1.54, 11.71], [5.33, 0.0, 12.25], [6.67, 2.31, 13.87], [3.98, 2.31, 13.86], [2.66, 9.22, 13.88], [5.32, 0.02, 15.45], [5.33, 3.11, 16.01], [7.99, 1.55, 16.58], [3.93, 3.78, 18.19], [6.82, 3.85, 18.28], [5.25, 1.59, 18.02], [5.33, 6.16, 7.03], [2.67, 4.62, 7.44], [2.67, 7.7, 7.96], [6.67, 5.38, 9.56], [4.0, 5.38, 9.56], [5.33, 7.69, 9.56], [2.67, 7.69, 11.19], [5.33, 6.15, 11.71], [2.66, 4.61, 12.25], [4.0, 6.9, 13.88], [1.35, 6.93, 13.92], [5.33, 4.6, 13.9], [2.66, 4.61, 15.5], [2.64, 7.67, 16.06], [5.36, 6.1, 16.6], [1.17, 8.59, 18.26], [4.04, 8.42, 17.97], [2.74, 6.07, 18.3], [7.89, 1.49, 31.37], [-1.25, 3.25, 30.5], [7.12, 3.69, 29.8], [-1.25, 3.26, 28.16], [7.13, 3.69, 27.32], [7.89, 1.5, 26.52], [7.13, 3.7, 24.87], [7.89, 1.49, 24.09], [-1.27, 3.24, 23.37], [7.9, 1.51, 21.63], [-1.32, 3.35, 20.88], [6.94, 3.7, 20.16], [4.84, 4.13, 31.37], [6.37, 5.89, 30.5], [4.08, 6.32, 29.8], [6.36, 5.89, 28.16], [4.08, 6.33, 27.32], [4.84, 4.13, 26.52], [4.08, 6.33, 24.87], [4.86, 4.13, 24.09], [6.34, 5.9, 23.24], [4.9, 4.15, 21.68], [6.06, 5.95, 20.6], [3.64, 6.32, 19.99], [4.08, 0.18, 31.37], [5.61, 1.93, 30.5], [3.31, 2.37, 29.8], [5.6, 1.94, 28.16], [3.32, 2.38, 27.32], [4.08, 0.18, 26.52], [3.32, 2.38, 24.87], [4.08, 0.18, 24.04], [5.64, 1.93, 23.35], [-1.17, 9.14, 21.6], [5.58, 1.83, 20.87], [3.42, 2.3, 22.03], [1.8, 6.77, 31.37], [3.32, 8.53, 30.5], [1.03, 8.96, 29.8], [3.32, 8.53, 28.16], [1.04, 8.97, 27.32], [1.8, 6.77, 26.52], [1.04, 8.97, 24.87], [1.8, 6.79, 24.11], [3.34, 8.53, 23.33], [1.86, 6.83, 21.72], [3.43, 8.58, 20.84], [1.18, 8.77, 20.14], [1.03, 2.81, 31.37], [2.56, 4.57, 30.5], [0.27, 5.01, 29.8], [2.56, 4.58, 28.16], [0.28, 5.01, 27.32], [1.04, 2.82, 26.52], [0.28, 5.01, 24.87], [1.02, 2.8, 24.11], [2.56, 4.57, 23.51], [0.95, 2.72, 21.71], [2.54, 4.5, 21.08], [0.2, 4.94, 22.04], [5.6, 8.09, 31.37], [1.8, 0.62, 30.5], [-0.49, 1.05, 29.8], [1.8, 0.62, 28.16], [-0.48, 1.06, 27.32], [5.6, 8.09, 26.52], [-0.49, 1.06, 24.87], [5.62, 8.09, 24.06], [1.8, 0.62, 23.28], [5.76, 8.22, 21.61], [1.98, 0.81, 20.7], [-0.36, 1.27, 20.14], [-2.01, 5.45, 31.37], [-0.48, 7.21, 30.5], [-2.78, 7.64, 29.8], [-0.49, 7.21, 28.16], [-2.77, 7.65, 27.32], [-2.01, 5.45, 26.52], [-2.77, 7.65, 24.87], [-2.01, 5.46, 24.04], [-0.48, 7.22, 23.26], [-2.24, 5.57, 21.6], [-0.34, 6.94, 20.68], [-2.69, 7.65, 19.41]], "relaxed_positions_A": [[2.67, 1.55, 7.03], [0.01, 0.0, 7.44], [0.01, 3.08, 7.96], [4.0, 0.77, 9.56], [1.34, 0.77, 9.56], [2.67, 3.07, 9.56], [0.0, 3.08, 11.19], [2.66, 1.54, 11.71], [0.0, 0.0, 12.25], [1.33, 2.31, 13.9], [9.31, 2.3, 13.89], [2.66, 0.01, 13.88], [5.31, 9.22, 15.5], [0.02, 3.06, 16.05], [2.6, 1.51, 16.66], [-1.2, 3.92, 18.08], [1.38, 3.92, 18.27], [-0.04, 1.43, 18.26], [0.0, 6.16, 7.03], [-2.66, 4.62, 7.44], [-2.66, 7.7, 7.96], [1.34, 5.38, 9.56], [-1.33, 5.38, 9.56], [0.0, 7.69, 9.56], [-2.66, 7.69, 11.19], [0.0, 6.15, 11.71], [7.99, 4.61, 12.25], [-1.32, 6.91, 13.89], [6.65, 6.91, 13.9], [0.01, 4.62, 13.89], [-2.66, 4.6, 15.51], [-2.68, 7.68, 16.0], [0.03, 6.2, 16.67], [-4.03, 8.44, 18.16], [-1.37, 8.47, 18.1], [-2.63, 6.04, 18.2], [8.0, 1.55, 7.03], [5.34, 0.0, 7.44], [5.34, 3.08, 7.96], [9.33, 0.77, 9.56], [6.67, 0.77, 9.56], [8.0, 3.07, 9.56], [5.33, 3.08, 11.19], [7.99, 1.54, 11.71], [5.33, 0.0, 12.25], [6.67, 2.3, 13.9], [3.98, 2.31, 13.88], [2.66, 9.23, 13.9], [5.33, 0.01, 15.49], [5.33, 3.09, 16.05], [7.99, 1.54, 16.68], [3.95, 3.77, 18.24], [6.78, 3.87, 18.29], [5.2, 1.58, 18.12], [5.33, 6.16, 7.03], [2.67, 4.62, 7.44], [2.67, 7.7, 7.96], [6.67, 5.38, 9.56], [4.0, 5.38, 9.56], [5.33, 7.69, 9.56], [2.67, 7.69, 11.19], [5.33, 6.15, 11.71], [2.66, 4.61, 12.25], [4.0, 6.91, 13.88], [1.34, 6.92, 13.9], [5.32, 4.61, 13.9], [2.66, 4.61, 15.54], [2.64, 7.67, 16.09], [5.36, 6.1, 16.66], [1.18, 8.6, 18.27], [4.01, 8.34, 18.05], [2.73, 6.08, 18.32], [7.88, 1.51, 31.4], [-1.25, 3.26, 30.52], [7.12, 3.7, 29.83], [-1.25, 3.27, 28.18], [7.13, 3.71, 27.35], [7.89, 1.51, 26.54], [7.12, 3.71, 24.9], [7.89, 1.5, 24.16], [-1.27, 3.24, 23.37], [7.91, 1.55, 21.7], [-1.3, 3.36, 20.93], [6.98, 3.68, 20.15], [4.84, 4.14, 31.4], [6.36, 5.9, 30.52], [4.07, 6.34, 29.83], [6.36, 5.91, 28.18], [4.08, 6.34, 27.35], [4.84, 4.15, 26.54], [4.08, 6.34, 24.9], [4.86, 4.17, 24.12], [6.36, 5.92, 23.24], [4.91, 4.16, 21.7], [6.08, 5.96, 20.64], [3.67, 6.38, 19.96], [4.08, 0.19, 31.4], [5.6, 1.95, 30.52], [3.31, 2.38, 29.83], [5.6, 1.95, 28.18], [3.32, 2.39, 27.35], [4.08, 0.19, 26.54], [3.32, 2.39, 24.9], [4.07, 0.18, 24.08], [5.64, 1.94, 23.39], [-1.2, 9.19, 21.61], [5.59, 1.89, 20.96], [3.39, 2.33, 22.11], [1.79, 6.78, 31.4], [3.32, 8.54, 30.52], [1.03, 8.97, 29.83], [3.32, 8.54, 28.18], [1.04, 8.98, 27.35], [1.8, 6.78, 26.54], [1.04, 8.98, 24.9], [1.78, 6.8, 24.12], [3.32, 8.55, 23.35], [1.86, 6.87, 21.7], [3.38, 8.61, 20.9], [1.14, 8.88, 20.14], [1.03, 2.82, 31.4], [2.56, 4.58, 30.52], [0.27, 5.02, 29.83], [2.56, 4.59, 28.18], [0.28, 5.03, 27.35], [1.04, 2.83, 26.54], [0.27, 5.03, 24.9], [1.02, 2.8, 24.13], [2.56, 4.59, 23.54], [0.94, 2.75, 21.72], [2.55, 4.56, 21.12], [0.21, 5.0, 22.11], [5.6, 8.1, 31.4], [1.8, 0.63, 30.52], [-0.49, 1.06, 29.83], [1.8, 0.63, 28.18], [-0.48, 1.07, 27.35], [5.6, 8.1, 26.54], [-0.49, 1.07, 24.9], [5.61, 8.09, 24.09], [1.79, 0.6, 23.27], [5.71, 8.22, 21.63], [1.95, 0.84, 20.7], [-0.41, 1.26, 20.12], [-2.01, 5.46, 31.4], [-0.49, 7.22, 30.52], [-2.78, 7.66, 29.83], [-0.49, 7.22, 28.18], [-2.77, 7.66, 27.35], [-2.01, 5.46, 26.54], [-2.77, 7.66, 24.9], [-2.02, 5.48, 24.08], [-0.51, 7.25, 23.26], [-2.23, 5.57, 21.61], [-0.35, 7.01, 20.69], [-2.71, 7.66, 19.48]], "largest_force_eV_per_A": 0.074}, "notes_on_the_results": {"warnings": ["The joined cell has rearranged, moving an atom of H in LaH₂ by 2.1 Å, and another search could end elsewhere."]}, "run_times": ["structure search with the learned potential PET-MAD and D3 (156 atoms): 344 s on 16 vCPUs (AMD EPYC).", "r²SCAN+rVV10 relaxation of a slab in our DFT code, 7 runs (72 to 156 atoms): 66 to 1,369 s each on 16 vCPUs (AMD EPYC, Intel Xeon).", "r²SCAN+rVV10 single point of a slab in our DFT code, 7 runs (72 to 156 atoms): 81 to 792 s each on 16 vCPUs (AMD EPYC, Intel Xeon)."]}